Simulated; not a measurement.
{"formula": "La2Te5", "space_group": "Cmcm", "property": "plasma frequency and Fermi velocity", "method": {"name": "r²SCAN+rVV10", "program": "The DFT code and BoltzTraP2 26.3.1", "known_error": "In our tests on 28 metals, its plasma frequencies missed the measured ones by 13% in the median and were mostly too high, most of all in the magnets Fe and FeSn, at 1.7 and 2.6 times the measured."}, "notes": ["BoltzTraP2 interpolated the bands from 4785 irreducible k-points. The sums over the Fermi surface are at 300 K, without spin–orbit coupling. The plasma frequency is Drude's, unscreened. All electrons are taken to have one mean free path λ, which isn't calculated. Correlations that make electrons heavier are left out."], "caution": "Some of these results are doubtful; see the notes after them.", "values": {"plasma_frequency_eV": 5.36, "rms_fermi_velocity_1e5_m_per_s": 14.2, "resistivity_times_mean_free_path_1e-16_ohm_m2": 24.6, "lowest_plasma_frequency_eV": 0.15, "highest_plasma_frequency_eV": 6.6, "resistivity_times_mean_free_path_along_best_axis_1e-16_ohm_m2": 16.3, "resistivity_times_mean_free_path_along_worst_axis_1e-16_ohm_m2": null}, "structure": {"cell": {"a": 4.455, "b": 45.091, "c": 4.476}, "sites": [["La", "4c", 0, 0.0979, 0.25], ["La", "4c", 0, 0.3081, 0.25], ["Te", "4c", 0, 0.1734, 0.25], ["Te", "4c", 0, 0.3809, 0.25], ["Te", "4c", 0, 0.5413, 0.25], ["Te", "4c", 0, 0.7501, 0.25], ["Te", "4c", 0, 0.9588, 0.25]], "relaxed_in": "r²SCAN+rVV10", "starting_structure": "a calculated one from the Materials Project"}, "ground_state": {"method": "r²SCAN+rVV10", "program": "dft", "energy_above_hull_meV_per_atom": 0, "magnetic_order": "none"}, "notes_on_the_results": {"notes": ["The plasma frequency is 6.60 eV along c, 6.53 along a and 0.15 along b, with a root mean square of 5.36. On their own k-mesh, these sums have 0.17 states per eV and atom at the Fermi level.", "The resistivity times λ is 16.3 × 10⁻¹⁶ Ω m² along c, 16.5 along a and 28000 along b, with a harmonic mean of 24.6. A product of over 999 isn't given as a value, since it is only rough, and the k-mesh's noise can make it far too low.", "A plasma frequency under 0.2 eV may be mostly the k-mesh's noise."]}, "run_times": {"this_property": ["r²SCAN+rVV10 single point with band energies, 13 runs (14 atoms, 140 k-points): from 20 s (bands at 56 k-points) to 2.0 min (bands at 841 k-points) on 16 vCPUs (AMD EPYC), summing to 17 min.", "BoltzTraP2, band interpolation and Boltzmann transport, 4 runs (14 atoms, 7 bands): from 8 s (56 irreducible k-points) to 18 s (1,683 irreducible k-points) on 4 vCPUs (AMD EPYC), summing to 44 s.", "BoltzTraP2, band interpolation and Boltzmann transport (14 atoms, 7 bands, 4,785 irreducible k-points): 58 s on 32 vCPUs (AMD EPYC).", "Together these used 5.1 vCPU-hours."]}}